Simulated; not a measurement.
{"molecule": "VCp2", "what": "The cross section and rate for the ionisation of bis(cyclopentadienyl)vanadium by electrons, with its polarisability, in the gas", "formula": "C10H10V", "ligands": {"Cp": "cyclopentadienyl"}, "about": "Each species is calculated as one molecule in vacuum, in its lowest form found. Molecules are chosen to fill series, and some have never been made.", "series": ["The ions of MCp2, in the gas", "The ions of VCpX, in the gas", "The ions of VX2, in the gas", "The ions of VCp₂₋ₙFₙ, in the gas", "The ions of VCp₂₋ₙ(NH2)ₙ, in the gas", "The ions of VCp₂₋ₙ(OH)ₙ, in the gas"], "method": {"structure": "The lowest form found of the neutral, a quartet, from starts that the learned potential OrbMol-v2 proposed. It was relaxed in ωB97X-D3(BJ), in PySCF.", "cross_section": "The binary-encounter-Bethe (BEB) model of Kim and Rudd (Phys. Rev. A 50, 3954), a formula with no fitted constant, on the binding and kinetic energies of Hartree–Fock orbitals from PySCF 2.15.1. Those are in def2-TZVP. The level with the largest share (98%) of the orbital that ωB97X-D3(BJ)'s ion lacks is moved to ωB97M-V's vertical ionisation energy, as is any that lies above that, and the others keep Hartree–Fock's energies, which are often too deep. The rates depend strongly on those levels, so they're rougher than the peak. It's the total over all the ions that a collision gives, but leaves out excitation followed by autoionisation. Orbitals of like energies are listed together. Atoms beyond Ne have that basis uncontracted, and SBKJC core potentials, after Huo and Kim (Chem. Phys. Lett. 319, 576). Ionisation from those cores is left out.", "on_G₀W₀'s_levels": "The same sum, on ωB97X-D3(BJ)'s orbitals in that basis, with their binding energies from PySCF's G₀W₀ (density-fitted, by analytic continuation), and with no level moved. Each estimates a band of the photoelectron spectrum, without spin–orbit coupling, though beyond about 20 eV a real band often breaks up into satellites. Levels that DFT puts deeper than 40 eV only keep DFT's energies, and are marked so. A level's make-up is Löwdin's, in the free atoms' orbitals. Each spin has levels of its own, which only roughly stand for the ion's multiplets.", "dipole_and_polarisability": "ωB97M-V without its VV10 term, in PySCF, with all electrons in x2c-TZVPPall and diffuse functions. The polarisability is the electronic part alone, from the dipole in small static fields."}, "checks_against_measurements": ["On 1 measured peak cross section of a transition metal's compound, BEB on Hartree–Fock's levels is off by 0.30 Å² (2.0%), but that is too few to judge. BEB on G₀W₀'s levels is off by 9.7%.", "The rates, and the cross sections away from the peak, aren't checked.", "On 23 measured first photoelectron bands of transition metals' compounds (mostly closed shells), G₀W₀ is off by a mean of 0.25 eV (2.6%) and at most 0.7 eV, which passes the limit of 5% that was set beforehand. Their deeper levels aren't checked.", "On 16 measured polarisabilities (of hydrides, halides, three metallocenes and OsO4), ωB97M-V is off by a mean of 0.31 Å³ (3.6%), which passes the limit of 6% that was set beforehand, as do its trends. It had no case like this one, so this counts as unchecked."], "vertical_ionisation_energy_eV": {"ωB97M-V": 6.73, "PBE0-D3(BJ)": 6.72, "r²SCAN-D4": 6.72, "B2GP-PLYP-D3(BJ)": 6.57}, "Hartree–Fock_orbitals_[binding_eV,kinetic_eV,electrons]": [[8.8, 29.0, 2], [9.0, 28.3, 2], [9.0, 32.8, 2], [9.2, 34.8, 2], [10.2, 112.7, 2, "moved to the ionisation energy"], [11.1, 113.9, 1], [13.8, 27.8, 2], [14.2, 36.7, 8], [14.8, 24.7, 1], [14.9, 34.1, 8], [15.1, 27.8, 1], [19.1, 26.4, 4], [20.0, 35.6, 8], [26.0, 41.3, 8], [31.7, 38.7, 4], [49.0, 73.5, 2], [50.7, 72.0, 1], [56.6, 73.7, 3], [82.6, 40.5, 1], [88.3, 40.6, 1], [305.5, 435.9, 20]], "BEB_cross_section_Å²": {"8 eV": 0.159, "10 eV": 1.14, "12 eV": 2.8, "15 eV": 5.2, "20 eV": 10.3, "30 eV": 18.0, "50 eV": 24.3, "70 eV": 25.6, "100 eV": 25.0, "200 eV": 20.0, "500 eV": 11.8, "1000 eV": 7.2}, "its_peak": {"eV": 74, "Å²": 25.7}, "BEB_rate_coefficient_for_Maxwellian_electrons_m³_per_s": {"kT = 2 eV": {"value": 1.4e-15, "with_the_methods'_highest_and_lowest_ionisation_energies": [1.4e-15, 1.5e-15]}, "kT = 3 eV": {"value": 8.3e-15, "with_the_methods'_highest_and_lowest_ionisation_energies": [8.3e-15, 8.5e-15]}, "kT = 5 eV": {"value": 4.3e-14, "with_the_methods'_highest_and_lowest_ionisation_energies": [4.3e-14, 4.3e-14]}, "kT = 10 eV": {"value": 1.9e-13, "with_the_methods'_highest_and_lowest_ionisation_energies": [1.9e-13, 1.9e-13]}}, "on_G₀W₀'s_levels": {"G₀W₀_levels_[binding_eV,kinetic_eV,electrons,make-up]": [[6.7, 107.0, 2, "91% V 3d"], [7.1, 111.2, 1, "89% V 3d"], [8.6, 30.5, 2, "98% C 2p"], [8.8, 30.2, 2, "98% C 2p"], [8.9, 38.1, 2, "82% C 2p"], [9.2, 41.6, 2, "77% C 2p, 20% V 3d"], [12.5, 29.0, 2, "94% C 2p"], [13.0, 37.1, 8, "78% C 2p"], [13.5, 26.0, 2, "88% C 2p"], [13.7, 35.2, 8, "69% C 2p, 27% H 1s"], [17.4, 26.6, 4, "55% C 2p, 30% H 1s"], [17.8, 36.5, 8, "48% C 2p, 25% C 2s"], [22.3, 42.2, 8, "55% C 2s, 30% C 2p"], [26.8, 39.5, 4, "63% C 2s, 24% C 2p"], [44.5, 73.2, 2, "99% V 3p", "DFT's"], [45.6, 71.8, 1, "96% V 3p", "DFT's"], [48.0, 73.5, 3, "98% V 3p", "DFT's"], [72.5, 40.3, 1, "96% V 3s", "DFT's"], [75.4, 40.5, 1, "96% V 3s", "DFT's"], [279.6, 435.4, 20, "99% C 1s", "DFT's"]], "BEB_cross_section_Å²": {"8 eV": 0.229, "10 eV": 1.39, "12 eV": 3.09, "15 eV": 6.39, "20 eV": 12.4, "30 eV": 21.0, "50 eV": 27.8, "70 eV": 29.1, "100 eV": 28.2, "200 eV": 22.3, "500 eV": 13.1, "1000 eV": 7.99}, "its_peak": {"eV": 72, "Å²": 29.1}, "BEB_rate_coefficient_for_Maxwellian_electrons_m³_per_s": {"kT = 2 eV": 1.7e-15, "kT = 3 eV": 9.9e-15, "kT = 5 eV": 5e-14, "kT = 10 eV": 2.2e-13}, "agreement": "Its first level, at 6.67 eV, is 1% below ωB97M-V's vertical ionisation energy. Its peak is 13% above that on Hartree–Fock's levels, and its rate at kT = 3 eV is 19% above theirs."}, "in_ωB97M-V": {"dipole_moment_D": 0.0, "mean_polarisability_Å³": 19.0}, "atoms_in_ωB97X-D3(BJ)_Å": "V 0.000 0.000 0.000; C 1.595 1.584 -0.318; C 1.016 1.787 0.965; C 1.288 0.637 1.757; C 2.036 -0.276 0.964; C 2.226 0.309 -0.318; H 1.560 2.282 -1.155; H 0.458 2.668 1.284; H 0.975 0.482 2.790; H 2.398 -1.254 1.282; H 2.759 -0.142 -1.156; C -1.037 -1.296 -1.547; C -1.220 -1.895 -0.270; C -1.970 -0.994 0.535; C -2.251 0.162 -0.245; C -1.675 -0.025 -1.532; H -0.501 -1.734 -2.390; H -0.848 -2.873 0.038; H -2.274 -1.160 1.569; H -2.808 1.039 0.087; H -1.713 0.683 -2.360", "run_times": ["ωB97X-D3(BJ) relaxations of a neutral species, with its vibrations, and its single points in four functionals and with spin–orbit coupling, and its ions at that structure, its Hartree–Fock orbitals and its dipole in small fields, in PySCF (21 atoms): 1,030 s on 16 vCPUs (AMD EPYC).", "ωB97X-D3(BJ) single points of a neutral and its cation, with the neutral's Hartree–Fock orbitals and G0W0 levels, in PySCF (21 atoms): 464 s on 16 vCPUs (AMD EPYC)."]}